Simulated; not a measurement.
{"film": "amorphous In–Zn oxide (In:Zn = 1:5)", "defect": "one H in an oxygen vacancy", "method": "Plane-wave PAW DFT in VASP 6.6.1, with the potentials In_d, Ga_d_GW, Zn, O and H, at 450 eV, in a periodic amorphous cell of about 72 metal atoms, made self-consistent at the one k-point (¼, ¼, ¼). Each run begins with a rough one in PBEsol, which in a charged cell gives a BRMIX warning, as it starts from neutral atoms. Every run is a single point at a structure that r²SCAN relaxed in our DFT code, in a cell that a learned potential had quenched. A defect's structure is a minimum from a search about one site. It needn't be the lowest there, nor its charge the stable one. The cell has one defect for about 100 O, and a uniform background cancels any charge. Its O are matched to the perfect film's by the least movement, which also names any vacant site, and a distance from the defect is from the nearest of that site and its H. r²SCAN and LAK are meta-GGAs, and HSE06 is a screened hybrid. A shift is a core electron's binding energy, as XPS sees it, less its element's mean in the perfect cell. An initial-state shift has no hole, and is that of the depth of r²SCAN's 1s level, for the metals too. A shift with the hole comes from the cost in total energy of taking an electron from one atom's O 1s, In 3d, Ga 2p or Zn 2p shell and out of the cell, while the valence electrons relax, without spin, and the atoms and the other core electrons are held. That cost less the 1s level's depth is set against its mean over eight O, or two atoms of that metal, drawn at random from the perfect cell, and the difference is added to the initial-state shift. A defect's cell is aligned with the perfect one on the levels of the half of the atoms that lie furthest from the defect. The atoms described are any hydroxyl's O, the nearest metal to any H on metal and, where electrons are trapped, the nearby metal or pair of metals whose spheres gain most s electrons in r²SCAN. Beside an H, those must also match the metals that hold the electrons in our DFT code. If that leaves no O or no metal, the most changed one is added, which is that within 4 Å whose 1s level the defect moves most, up or down. In, Ga and Zn count as bonded to O within 2.65, 2.35 and 2.5 Å, and to H within 2.45, 2.2 and 2.25, and H to O within 1.3.", "film's_making": "The film is modelled by 6 cubic, periodic and stoichiometric cells of 150 atoms, with no surface and no hydrogen of their own. A learned potential cooled each from a melt, at 30 K/ps from 1,900 to 700 K, at no pressure. Most compositions were cooled more slowly, but those like this one then tend to crystallise. 2 more of this film's cells were dropped for beginning to crystallise. r²SCAN relaxed the cells to zero pressure, though a cube keeps a shear stress of about 1 GPa, and aged them: it put a vacancy (neutral, and +2) or a proton at each O, or a hydride beside each metal atom, relaxed, undid that and relaxed again, and kept any form that was over 0.04 eV lower with no O–O or metal–metal bond. A wider search can still find lower ones. A sputtered or ALD film isn't made so, and its structure may differ.", "known_errors": "An initial-state shift can have the wrong sign beside a defect: in our first 450 or so defects, r²SCAN's hole added 0.4 to 1.0 eV at a hydroxyl, and took 0.3 to 1.0 eV from a metal with trapped electrons, 0.2 ± 0.1 from a hydride's metal and 0.1 ± 0.2 from an O beside a vacancy. Beside a charged defect that was alone, with no free carriers, the shifts would be roughly 0.2 eV higher for each positive charge and lower for each negative one, which can be 100% of them, and that isn't added. The few drawn atoms leave the zero of the shifts with a hole unsure by about 0.04 eV, or 8% of a shift of 0.5 eV. In five defects' cells, a cutoff of 600 eV or four k-points moved r²SCAN's shifts by at most 0.01 eV, or 2% of their mean size. Between gases, such shifts were within about 5% of those of PySCF with all electrons, though each metal had only two or three gases. No larger cell was tried, and no second code has repeated a film.", "lab_check": "Against hydroxyls' measured O 1s shifts in eight crystalline hydroxides and oxyhydroxides, r²SCAN's were 14% (0.16 eV) off on average, mostly too small, which passes our bar of 25%. LAK's and HSE06's were 12% off. In amorphous InGaZnO₄, ZnGa₂O₄ and ZnAl₂O₄, seven separations of O 1s from a metal's line, less the same in that metal's own oxide, were 92% (0.23 eV) off in r²SCAN, which misses that bar, though the sources themselves scatter by 0.1 to 0.3 eV. The shifts of metal–metal bonds in GaSe and InSe had the right sign and were 33% too small, but are too few for a test. No shift at a vacancy or a hydride was checked.", "series": "XPS shifts: single H atoms in oxygen vacancies in amorphous In–Zn oxide (In:Zn = 1:5)", "cell": {"name": "cell 3, site 78", "atoms_with_no_defect": "In12 Zn60 O78", "side_Å": 12.24, "film's_density_g/cm³": 5.92}, "charge": "+1", "hydrogen_is": "H on metal", "metals_about_the_vacant_site_in_the_perfect_film": "InZn3", "atoms_within_4_Å_of_the_defect_or_described_below,_by_their_numbers_in_this_cell,_xyz_in_Å": "the vacant site: -0.30 -0.25 -0.18; H 149: 0.00 0.00 0.00; Zn 62: -0.09 1.79 0.17; In 7: 1.56 -0.63 -0.90; Zn 54: -0.92 -1.02 1.88; O 114: 1.82 2.34 0.51; O 128: -1.19 2.27 1.65; O 118: -0.01 2.62 -1.58; O 77: -0.12 -2.75 1.59; Zn 27: -2.44 -2.05 -1.55; O 131: 1.49 -2.65 -1.05; O 80: 2.65 -1.07 1.32; Zn 12: -3.45 0.06 0.25; O 115: 1.38 0.05 -2.93; O 88: 0.19 -0.27 3.24; O 137: -2.82 -0.66 1.89; Zn 29: 1.74 -2.82 0.92; O 91: -3.50 -0.45 -1.58; O 86: -1.12 -2.39 -2.83; O 82: 3.42 0.25 -1.04; O 111: -1.19 0.43 -3.68; Zn 65: 0.24 1.68 -3.26; Zn 44: 0.07 -1.14 -3.78; O 141: -2.94 -2.92 0.00; In 1: 3.53 1.11 0.94; Zn 35: -1.39 -3.89 0.72; Zn 19: -2.90 0.84 -2.95", "atoms": [{"line": "O 1s of atom 91", "is": "the most changed O within 4 Å", "neighbours_(and_how_many_O_each_metal_has)": "Zn at 1.90 Å (3 O), Zn at 1.92 Å (3 O), Zn at 1.98 Å (4 O), Zn at 2.01 Å (4 O)", "from_the_defect_Å": 3.5, "in_the_perfect_film": "Zn at 1.94 Å (5 O), Zn at 1.96 Å (4 O), Zn at 1.99 Å (4 O), Zn at 2.00 Å (4 O)", "moved_from_there_Å": 0.13, "initial-state_shift_in_r²SCAN_eV": 0.49, "of_which_the_change_from_the_perfect_film_eV": 0.56, "shift_with_the_hole_eV": {"r²SCAN": 0.59, "LAK": 0.6, "HSE06": 0.63}}, {"line": "Zn 2p of atom 62", "is": "the nearest metal to an H on metal", "neighbours": "O at 1.90, 1.94 and 2.01 Å; H at 1.80 Å; nearest metal Zn at 2.83 Å", "from_the_defect_Å": 1.8, "in_the_perfect_film": "O at 1.94, 1.95, 1.98 and 2.08 Å; nearest metal Zn at 2.69 Å", "moved_from_there_Å": 0.25, "initial-state_shift_in_r²SCAN_eV": 0.78, "of_which_the_change_from_the_perfect_film_eV": 0.66, "shift_with_the_hole_eV": {"r²SCAN": 0.44, "LAK": 0.44, "HSE06": 0.47}}], "other_atoms_within_4_Å": {"columns": "the atom (and its neighbours), its distance from the defect in Å, its initial-state shift in r²SCAN, and the change in that from the perfect film, in eV", "rows": ["In 7 (4 O and 1 H, was 5 O) 1.91 0.51 0.31", "Zn 54 (3 O, was 4 O) 2.28 0.82 0.70", "O 114 (InZn3) 3.01 0.11 0.03", "O 128 (InZn2, was InZn3) 3.05 -0.13 -0.03", "O 118 (Zn4) 3.06 0.17 0.13", "O 77 (Zn4) 3.07 0.44 -0.14", "Zn 27 (3 O, was 4 O) 3.11 0.59 0.53", "O 131 (InZn2) 3.12 -0.26 -0.06", "O 80 (In3Zn2, was In3Zn) 3.14 0.12 -0.04", "Zn 12 (3 O, was 5 O) 3.19 0.86 0.89", "O 115 (InZn3) 3.24 0.20 -0.06", "O 88 (In3Zn) 3.26 0.10 -0.02", "O 137 (Zn4) 3.28 0.62 0.42", "Zn 29 (4 O) 3.43 0.05 -0.13", "O 86 (Zn4) 3.51 0.23 0.15", "O 82 (In2Zn2) 3.59 -0.08 -0.10", "O 111 (Zn4) 3.67 -0.29 0.04", "Zn 65 (4 O) 3.67 -0.16 0.02", "Zn 44 (4 O) 3.73 0.17 -0.31", "O 141 (Zn3, was Zn4) 3.76 -0.27 -0.43", "In 1 (6 O, was 5 O) 3.82 -0.12 -0.21", "Zn 35 (4 O, was 3 O) 3.90 0.06 -0.72", "Zn 19 (4 O) 3.95 -0.10 0.01"]}, "initial-state_shifts_in_r²SCAN_of_the_cell's_77_O": {"mean_change_from_the_perfect_film_of_the_14_within_4_Å_eV": 0.03, "greatest_eV": {"here": 0.66, "at_the_same_sites_in_the_perfect_film": 0.58}, "number_over_+0.8_eV": {"here": 0, "at_the_same_sites_in_the_perfect_film": 0}}, "rough_addition_to_the_shifts_beside_the_defect_if_it_were_alone,_with_no_background_or_free_carriers,_as_a_point_charge_in_the_film's_calculated_static_permittivity_eV": 0.23, "mean_seconds_for_one_hole_on_16_vCPUs,_with_the_last_two_starting_from_r²SCAN's_orbitals": {"the start in PBEsol": 162, "r²SCAN": 268, "LAK": 414, "HSE06": 1820}, "run_times": ["r²SCAN ground state, with core levels and field gradients, in VASP, 2 runs (150 atoms): 383 to 427 s each on 16 vCPUs (AMD EPYC).", "single points with a core hole in r²SCAN, then LAK, then HSE06, in VASP, 2 runs (150 atoms): 2,307 to 3,028 s each on 16 vCPUs (AMD EPYC, Intel Xeon).", "LAK ground state, with core levels and field gradients, in VASP (150 atoms): 340 s on 16 vCPUs (AMD EPYC).", "HSE06 ground state, with core levels and field gradients, in VASP (150 atoms): 1,697 s on 16 vCPUs (AMD EPYC)."]}